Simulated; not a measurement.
{"series": "Permittivity and gap: perovskite SrTiO₃ with n times 1 Ca for Sr and 1 Zr for Ti, with its cations in a quasi-random order, stress-free", "what_changes": "the share", "about": "These values are gathered from the members' own records, and the series may have further members that aren't given here. A pair of members is compared in the methods that have both. The methods disagree on it if two put it in opposite orders, each by more than any stated margin, and it's otherwise too close to tell if one is within that margin. Signs are counted likewise. A percentage is null where the mean size is within the margin. Agreement between methods doesn't show that they're right.", "quantities": [{"quantity": "1000 over the mean static permittivity", "methods_and_checks": [{"for": ["n = 0"], "about": "DFT in VASP at 0 K, in small ordered cells, from structures that the learned potential PET-MAD proposed. Each functional has its own relaxations. A ferroelectric cell's permittivity is that of one frozen domain. So a dopant or strain that makes it more polar can lower it here, and yet raise it at room temperature, by bringing the Curie point nearer. No such permittivity has a check against measurements. Of the checks against measurements that bear on such cells, r²SCAN+rVV10 passed 2 and missed 2, as the members' records say. Undoped SrTiO₃ is slightly ferroelectric here in r²SCAN+rVV10 and PBEsol, but not in the LDA, so a change that undoes this can raise its permittivity. The real crystal isn't polar even when cold, because of its ions' quantum motion, which is left out here."}, {"for": ["n = 1 in 8 formula units, Sr₇CaTi₇ZrO₂₄", "n = 2 in 8 formula units, Sr₆Ca₂Ti₆Zr₂O₂₄", "n = 4 in 8 formula units, Sr₄Ca₄Ti₄Zr₄O₂₄"], "about": "DFT in VASP at 0 K, in small ordered cells, from structures that the learned potential PET-MAD proposed. Each functional has its own relaxations. A ferroelectric cell's permittivity is that of one frozen domain. So a dopant or strain that makes it more polar can lower it here, and yet raise it at room temperature, by bringing the Curie point nearer. No such permittivity has a check against measurements. Of the checks against measurements that bear on such cells, r²SCAN+rVV10 passed 2 and missed 3, as the members' records say. It missed the check of changes with doping and alloying. A doped cell is one arrangement in one shape of cell, either of which can decide the sign of a change. Undoped SrTiO₃ is slightly ferroelectric here in r²SCAN+rVV10 and PBEsol, but not in the LDA, so a change that undoes this can raise its permittivity. The real crystal isn't polar even when cold, because of its ions' quantum motion, which is left out here."}, {"for": ["n = 6 in 8 formula units, Sr₂Ca₆Ti₂Zr₆O₂₄"], "about": "DFT in VASP at 0 K, in small ordered cells, from structures that the learned potential PET-MAD proposed. Each functional has its own relaxations. A ferroelectric cell's permittivity is that of one frozen domain. So a dopant or strain that makes it more polar can lower it here, and yet raise it at room temperature, by bringing the Curie point nearer. No such permittivity has a check against measurements. Of the checks against measurements that bear on such cells, r²SCAN+rVV10 passed 2 and missed 1, as the members' records say. It missed the check of changes with doping and alloying. A doped cell is one arrangement in one shape of cell, either of which can decide the sign of a change. Undoped SrTiO₃ is slightly ferroelectric here in r²SCAN+rVV10 and PBEsol, but not in the LDA, so a change that undoes this can raise its permittivity. The real crystal isn't polar even when cold, because of its ions' quantum motion, which is left out here."}], "members": [{"member": "n = 0", "note": "By formal charges, its ions' shifts give a polarisation in µC/cm² of 8.6 in r²SCAN+rVV10, 13.5 in PBEsol and 0 in the LDA. Its own record lists a doubt.", "r²SCAN+rVV10": 1.5, "PBEsol": 3.1, "LDA": 1.5}, {"member": "n = 1 in 8 formula units, Sr₇CaTi₇ZrO₂₄", "note": "By formal charges, its ions' shifts give a polarisation in µC/cm² of 16.1 in r²SCAN+rVV10, 18.5 in PBEsol and 13.4 in the LDA. Its own record lists a doubt.", "r²SCAN+rVV10": 9.2, "PBEsol": 10.1, "LDA": 5.8}, {"member": "n = 2 in 8 formula units, Sr₆Ca₂Ti₆Zr₂O₂₄", "note": "As the cell repeats, its added Ca and Zr atoms form endless rows of sites under 4 Å apart. Its own record lists a doubt."}, {"member": "n = 4 in 8 formula units, Sr₄Ca₄Ti₄Zr₄O₂₄", "note": "As the cell repeats, its added Ca and Zr atoms form an endless network of sites under 4 Å apart. By formal charges, its ions' shifts give a polarisation in µC/cm² of 6.9 in r²SCAN+rVV10, 7.4 in PBEsol and 6.2 in the LDA. Its own record lists a doubt.", "r²SCAN+rVV10": 14.1, "PBEsol": 15.1, "LDA": 14.8}, {"member": "n = 6 in 8 formula units, Sr₂Ca₆Ti₂Zr₆O₂₄", "note": "As the cell repeats, its remaining Sr and Ti atoms form endless rows of sites under 4 Å apart. By formal charges, its ions' shifts give a polarisation in µC/cm² of 8.5 in r²SCAN+rVV10, 8.5 in PBEsol and 8.1 in the LDA. Its own record lists a doubt.", "r²SCAN+rVV10": 21.6, "PBEsol": 18.5, "LDA": 20.1}]}, {"quantity": "the permittivity between fields of ±1 MV/cm along the most polarisable axis", "methods_and_checks": [{"for": ["n = 0"], "about": "DFT in VASP at 0 K, in small ordered cells, from structures that the learned potential PET-MAD proposed. Each functional has its own relaxations. Of the checks against measurements that bear on such cells, r²SCAN+rVV10 passed none and missed 1, as the members' records say."}, {"for": ["n = 1 in 8 formula units, Sr₇CaTi₇ZrO₂₄", "n = 2 in 8 formula units, Sr₆Ca₂Ti₆Zr₂O₂₄", "n = 4 in 8 formula units, Sr₄Ca₄Ti₄Zr₄O₂₄"], "about": "DFT in VASP at 0 K, in small ordered cells, from structures that the learned potential PET-MAD proposed. Each functional has its own relaxations. Of the checks against measurements that bear on such cells, r²SCAN+rVV10 passed none and missed 1, as the members' records say. A doped cell is one arrangement in one shape of cell, either of which can decide the sign of a change."}, {"for": ["n = 6 in 8 formula units, Sr₂Ca₆Ti₂Zr₆O₂₄"], "about": "DFT in VASP at 0 K, in small ordered cells, from structures that the learned potential PET-MAD proposed. Each functional has its own relaxations. For such cells it has no check against measurements. A doped cell is one arrangement in one shape of cell, either of which can decide the sign of a change."}], "members": [{"member": "n = 0", "note": "The field switches it in r²SCAN+rVV10 and PBEsol. Its own record lists a doubt.", "r²SCAN+rVV10": 239.0, "PBEsol": 267.0, "LDA": 195.0}, {"member": "n = 1 in 8 formula units, Sr₇CaTi₇ZrO₂₄", "note": "The field switches it in every functional. Its own record lists a doubt.", "r²SCAN+rVV10": 196.0, "PBEsol": 206.0, "LDA": 183.0}, {"member": "n = 2 in 8 formula units, Sr₆Ca₂Ti₆Zr₂O₂₄", "note": "As the cell repeats, its added Ca and Zr atoms form endless rows of sites under 4 Å apart. Its own record lists a doubt."}, {"member": "n = 4 in 8 formula units, Sr₄Ca₄Ti₄Zr₄O₂₄", "note": "As the cell repeats, its added Ca and Zr atoms form an endless network of sites under 4 Å apart. The field switches it in r²SCAN+rVV10 and PBEsol. Its own record lists a doubt.", "r²SCAN+rVV10": 96.8, "PBEsol": 107.0, "LDA": 88.0}, {"member": "n = 6 in 8 formula units, Sr₂Ca₆Ti₂Zr₆O₂₄", "note": "As the cell repeats, its remaining Sr and Ti atoms form endless rows of sites under 4 Å apart. Its own record lists a doubt.", "r²SCAN+rVV10": 61.6, "PBEsol": 76.7, "LDA": 71.4}]}, {"quantity": "the gap, in eV", "methods_and_checks": [{"for": ["n = 0"], "about": "DFT in VASP at 0 K, in small ordered cells, from structures that the learned potential PET-MAD proposed. Each functional has its own relaxations, but for the hybrids and any G₀W₀, which are on the r²SCAN+rVV10 structures. Of the checks against measurements that bear on such cells, HSE06 passed 1 and missed none, as the members' records say."}, {"for": ["n = 1 in 8 formula units, Sr₇CaTi₇ZrO₂₄", "n = 2 in 8 formula units, Sr₆Ca₂Ti₆Zr₂O₂₄", "n = 4 in 8 formula units, Sr₄Ca₄Ti₄Zr₄O₂₄", "n = 6 in 8 formula units, Sr₂Ca₆Ti₂Zr₆O₂₄"], "about": "DFT in VASP at 0 K, in small ordered cells, from structures that the learned potential PET-MAD proposed. Each functional has its own relaxations, but for the hybrids and any G₀W₀, which are on the r²SCAN+rVV10 structures. Of the checks against measurements that bear on such cells, HSE06 passed 1 and missed none, as the members' records say. A doped cell is one arrangement in one shape of cell, either of which can decide the sign of a change."}], "members": [{"member": "n = 0", "note": "Its own record lists a doubt.", "r²SCAN+rVV10": 2.38, "PBEsol": 2.12, "LDA": 1.98, "HSE06": 3.49, "dielectric-dependent hybrid": 3.42}, {"member": "n = 1 in 8 formula units, Sr₇CaTi₇ZrO₂₄", "note": "Its own record lists a doubt.", "r²SCAN+rVV10": 2.62, "PBEsol": 2.27, "LDA": 2.16, "HSE06": 3.76, "dielectric-dependent hybrid": 3.79}, {"member": "n = 2 in 8 formula units, Sr₆Ca₂Ti₆Zr₂O₂₄", "note": "As the cell repeats, its added Ca and Zr atoms form endless rows of sites under 4 Å apart. Its own record lists a doubt.", "r²SCAN+rVV10": 2.84, "PBEsol": 2.48, "LDA": 2.41, "HSE06": 3.99, "dielectric-dependent hybrid": 4.1}, {"member": "n = 4 in 8 formula units, Sr₄Ca₄Ti₄Zr₄O₂₄", "note": "As the cell repeats, its added Ca and Zr atoms form an endless network of sites under 4 Å apart. Its own record lists a doubt.", "r²SCAN+rVV10": 3.15, "PBEsol": 2.79, "LDA": 2.7, "HSE06": 4.33, "dielectric-dependent hybrid": 4.53}, {"member": "n = 6 in 8 formula units, Sr₂Ca₆Ti₂Zr₆O₂₄", "note": "As the cell repeats, its remaining Sr and Ti atoms form endless rows of sites under 4 Å apart. Its own record lists a doubt.", "r²SCAN+rVV10": 3.66, "PBEsol": 3.23, "LDA": 3.19, "HSE06": 4.86, "dielectric-dependent hybrid": 5.16}], "agreement": {"margin": 0.02, "all methods": {"on_each_member's_sign": {"agree": 5, "disagree": 0}, "on_each_pair's_order": {"agree": 10, "disagree": 0}}, "PBEsol against r²SCAN+rVV10": {"on_each_member's_sign": {"agree": 5, "disagree": 0}, "on_each_pair's_order": {"agree": 10, "disagree": 0}, "mean_difference": -0.352, "mean_absolute_difference_as_percent_of_the_mean_size": 12.0, "mean_absolute_difference_in_changes_between_members_as_percent_of_their_mean_size": 11.3}, "LDA against r²SCAN+rVV10": {"on_each_member's_sign": {"agree": 5, "disagree": 0}, "on_each_pair's_order": {"agree": 10, "disagree": 0}, "mean_difference": -0.442, "mean_absolute_difference_as_percent_of_the_mean_size": 15.1, "mean_absolute_difference_in_changes_between_members_as_percent_of_their_mean_size": 5.5}, "HSE06 against r²SCAN+rVV10": {"on_each_member's_sign": {"agree": 5, "disagree": 0}, "on_each_pair's_order": {"agree": 10, "disagree": 0}, "mean_difference": 1.16, "mean_absolute_difference_as_percent_of_the_mean_size": 39.5, "mean_absolute_difference_in_changes_between_members_as_percent_of_their_mean_size": 7.1}, "dielectric-dependent hybrid against r²SCAN+rVV10": {"on_each_member's_sign": {"agree": 5, "disagree": 0}, "on_each_pair's_order": {"agree": 10, "disagree": 0}, "mean_difference": 1.27, "mean_absolute_difference_as_percent_of_the_mean_size": 43.3, "mean_absolute_difference_in_changes_between_members_as_percent_of_their_mean_size": 36.6}}}]}